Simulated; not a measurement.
{"formula": "WIr8", "space_group": "I4/mmm", "property": "plasma frequency and Fermi velocity", "method": {"name": "r²SCAN", "program": "The DFT code and BoltzTraP2 26.3.1", "known_error": "In our tests on 28 metals, its plasma frequencies missed the measured ones by 13% in the median and were mostly too high, most of all in the magnets Fe and FeSn, at 1.7 and 2.6 times the measured."}, "notes": ["BoltzTraP2 interpolated the bands from 2615 irreducible k-points. The sums over the Fermi surface are at 300 K, without spin–orbit coupling. The plasma frequency is Drude's, unscreened. All electrons are taken to have one mean free path λ, which isn't calculated. Correlations that make electrons heavier are left out."], "structure": {"cell": {"a": 8.189, "c": 3.851}, "sites": [["W", "2a", 0, 0, 0], ["Ir", "8h", 0.3376, 0.3376, 0], ["Ir", "8i", 0.3319, 0, 0]], "relaxed_in": "r²SCAN", "starting_structure": "a calculated one, made by putting other elements into a structure from the Materials Project or the Crystallography Open Database and relaxing it with the learned potential PET-OMat"}, "values": {"plasma_frequency_eV": 5.64, "rms_fermi_velocity_1e5_m_per_s": 5.02, "resistivity_times_mean_free_path_1e-16_ohm_m2": 8.67, "lowest_plasma_frequency_eV": 5.49, "highest_plasma_frequency_eV": 5.94, "resistivity_times_mean_free_path_along_best_axis_1e-16_ohm_m2": 7.59, "resistivity_times_mean_free_path_along_worst_axis_1e-16_ohm_m2": 9.34}, "ground_state": {"method": "r²SCAN", "program": "dft", "energy_above_hull_meV_per_atom": 0, "magnetic_order": "none"}, "notes_on_the_results": {"notes": ["The plasma frequency is 5.49 eV in the ab plane and 5.94 along c, with a root mean square of 5.64. On their own k-mesh, these sums have 0.69 states per eV and atom at the Fermi level.", "The resistivity times λ is 9.34 × 10⁻¹⁶ Ω m² in the ab plane and 7.59 along c, with a harmonic mean of 8.67."]}, "run_times": {"this_property": ["r²SCAN single point with band energies, 2 runs (9 atoms, 360 k-points): 12 s (bands at 78 k-points) and 16 s (bands at 159 k-points) on 4 vCPUs (AMD EPYC).", "r²SCAN single point with band energies, 9 runs (9 atoms, 360 k-points): from 12 s (bands at 320 k-points) to 19 s (bands at 872 k-points) on 16 vCPUs, summing to 2.3 min.", "BoltzTraP2, band interpolation and Boltzmann transport, 5 runs (9 atoms, 11 bands): from 6 s (78 irreducible k-points) to 57 s (2,615 irreducible k-points) on 4 vCPUs (AMD EPYC), summing to 93 s.", "Together these used 44 vCPU-minutes."]}}